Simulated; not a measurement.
{"formula": "Co4Zn3", "space_group": "I4/mmm", "property": "electric field gradients and quadrupole couplings", "method": {"name": "r²SCAN", "program": "dft", "known_error": "In our tests on 74 crystals, none a known magnet or with a U, 83 quadrupole couplings lay typically 10% from the measured ones, but small ones can be far off, and in four salts with nearly degenerate d orbitals Fe's Mössbauer splittings were mostly 1.6 to 3 times too large."}, "notes": ["The gradients are for atoms at rest. Vzz is the tensor's principal value of largest size. A coupling is the size of eQVzz/h, for the isotope's tabulated quadrupole moment Q (Stone, IAEA, INDC(NDS)-0833, 2021). A site's number counts its element's sites in the structure's order.", "The gradients are those of the magnetic state, whose order, uneven filling of the orbitals or slight distortion can give a site a gradient or an asymmetry that the structure's symmetry forbids. Where it makes a site's atoms differ, the largest is given. An NQR line leaves out the hyperfine field of that order, which would split it.", "The remaining notes are on the crystal's structure and ground state.", "r²SCAN puts the magnetic metals Cr, Fe and Co too low in energy beside many of their compounds, so one that has been made can seem unstable, most of all where that element is among its competing phases.", "r²SCAN can give a metal moments that are too large, or that the real one lacks, and can choose the wrong order."], "caution": "Some of these results are doubtful; see the notes after them.", "structure": {"cell": {"a": 2.627, "c": 24.105}, "sites": [["Co", "4e", 0, 0, 0.1358], ["Co", "4e", 0, 0, 0.4268], ["Zn", "2a", 0, 0, 0], ["Zn", "4e", 0, 0, 0.2912]], "relaxed_in": "r²SCAN", "starting_structure": "a calculated one from the Alexandria database"}, "values": {"sites": {"Co1": {"Vzz_1e21_V_per_m2": 1.92, "asymmetry": 0.0, "Vzz_axis": "along c", "isotope": "59Co", "quadrupole_coupling_size_MHz": 19.5, "highest_NQR_line_MHz": 4.19}, "Co2": {"Vzz_1e21_V_per_m2": 2.21, "asymmetry": 0.0, "Vzz_axis": "along c", "isotope": "59Co", "quadrupole_coupling_size_MHz": 22.4, "highest_NQR_line_MHz": 4.81}, "Zn1": {"Vzz_1e21_V_per_m2": -1.03, "asymmetry": 0.0, "isotope": "67Zn", "quadrupole_coupling_size_MHz": 3.04, "highest_NQR_line_MHz": 0.911}, "Zn2": {"Vzz_1e21_V_per_m2": 0.32, "asymmetry": 0.0, "isotope": "67Zn", "quadrupole_coupling_size_MHz": 0.958, "highest_NQR_line_MHz": 0.287}}}, "ground_state": {"method": "r²SCAN", "program": "dft", "energy_above_hull_meV_per_atom": 58, "magnetic_order": "ferromagnetic"}, "notes_on_the_results": {"notes": ["By Löwdin's projections, Co1's d orbitals hold 7.87 electrons, and dxy + dx²−y² − (dxz + dyz)/2 − dz² is +0.01, with z along the axis of Vzz; Co2's d orbitals hold 7.86 electrons, and dxy + dx²−y² − (dxz + dyz)/2 − dz² is +0.02, with z along the axis of Vzz. These counts move charge from anions to cations, so they compare only between sites with like neighbours, and to about 0.03 electron. A positive imbalance makes Vzz more positive, but uneven p orbitals, which aren't counted, often outweigh it.", "At Zn1 and Zn2, a coarser mesh of k-points may change the gradient by up to a quarter, or by 0.04 × 10²¹ V/m² where it is small."]}, "run_times": {"this_property": ["r²SCAN single point with electric field gradients, 2 runs (7 atoms, spin-polarised): 31 s (2,304 k-points) and 88 s (5,184 k-points) on 16 vCPUs.", "r²SCAN single point (7 atoms, 1,600 k-points, spin-polarised): 56 s on 4 vCPUs (AMD EPYC).", "Together these used 35 vCPU-minutes."]}}